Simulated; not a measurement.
{"formula": "Ca2Pd3Ga9", "space_group": "C2/c", "property": "orbital make-up of the electronic states", "method": {"name": "r²SCAN, with Löwdin's projections of the states", "program": "our DFT code", "known_error": "In our tests on 61 crystals, our DFT code and VASP agreed within 0.05 eV on a centre and 1 point on a share nine times in ten, but another choice of orbitals often changes a share by 10 to 60% of itself, and typically moves a centre by 0.1 eV, or by 0.3 for an early metal's d and 0.7 for a metal's p."}, "notes": ["Our DFT code projects the states on free atoms' orbitals, made orthogonal by Löwdin's method, and our own script averages over energy, so counts and shares are approximate.", "A shell's centre is the mean energy of the middle 80% of its filled states, over all its element's atoms, and its marks are the means around their 10% and 90% points. Its count includes its share of the bonds, so a formally empty shell has one too.", "Energies are from the Fermi level, and states are counted down to −12 eV, or −17 for Ga 4s and Ga 4p. A shell may have gaps between its marks, so its centre is a mean and needn't be a level. Weight in a distant band can pull a mark far out, and the centre too.", "Densities of states are of both spins, and are converged to about 5%, except beside narrow peaks and in dips. Those at the Fermi level are averaged over about 0.1 eV, so beside a steep edge they take in its tail.", "The rest of the states lies in shells that aren't named, such as most elements' outer s, or in no orbital, as between the atoms. Most metals' empty p shells aren't projected on, so their neighbours' counts and shares take in part of that weight.", "The empty d shell of Ca is projected on for the shares, and not for the counts.", "The d shell of Ca is wide enough to take in part of the neighbours' states, so its weight at the Fermi level can be too high."], "structure": {"cell": {"a": 13.207, "b": 7.611, "c": 10.528, "beta": 114.86}, "sites": [["Ca", "8f", 0.1671, 0.0834, 0.2504], ["Pd", "4c", 0.25, 0.25, 0], ["Pd", "8f", 0.0842, 0.2466, 0.5001], ["Ga", "4e", 0, 0.3784, 0.25], ["Ga", "8f", 0.0577, 0.0841, 0.9222], ["Ga", "8f", 0.1022, 0.3154, 0.7489], ["Ga", "8f", 0.1068, 0.4164, 0.0702], ["Ga", "8f", 0.2234, 0.4171, 0.4214]], "relaxed_in": "r²SCAN", "starting_structure": "a calculated one from the Alexandria database"}, "values": {"filled_shells": {"Pd 4d": {"electrons_per_atom": 9.2, "centre_eV": -4.03, "lower_mark_eV": -5.7, "upper_mark_eV": -2.5}, "Ga 4s": {"electrons_per_atom": 1.1, "centre_eV": -6.49, "lower_mark_eV": -10.0, "upper_mark_eV": -1.9}, "Ga 4p": {"electrons_per_atom": 2.2, "centre_eV": -3.67, "lower_mark_eV": -8.4, "upper_mark_eV": -0.8}}, "states_at_the_fermi_level_per_eV_per_atom": 0.15, "mean_states_per_eV_per_atom_in_ranges_from_the_fermi_level": {"−1.5 to 0 eV": 0.33, "−0.3 to 0 eV": 0.22, "0 to 0.3 eV": 0.12, "0 to 1.5 eV": 0.3}, "shares_at_the_fermi_level_percent": {"Ga 4p": 53, "Ca 3d": 17, "Ga 4s": 13, "Pd 4d": 12, "the rest": 5}, "states_at_the_fermi_level_per_eV_per_atom_of_its_element": {"Ca 3d": 0.18, "Pd 4d": 0.083, "Ga 4s": 0.031, "Ga 4p": 0.13}}, "ground_state": {"method": "r²SCAN", "program": "our DFT code", "energy_above_hull_meV_per_atom": 0, "magnetic_order": "none"}, "notes_on_the_results": {"notes": ["Within 1.5 eV of the Fermi level the density of states, per eV and atom and averaged over about 0.1 eV, is highest (0.43) at the upper end of that range. Within 1.5 eV of the Fermi level it is lowest (0.11) at +0.20 eV."]}, "run_times": {"this_property": ["Our DFT code, r²SCAN single point with density of states, 2 runs (28 atoms, 6×6×6 k-mesh, 10×10×10 k-mesh for the density of states): 7.1 to 9.4 min each on 16 vCPUs (Intel Xeon).", "Of these, the runs added for the analysis of the shells (methods run: r²SCAN) used 2.5 vCPU-hours.", "Of these, the runs added for the analysis of the Fermi level (methods run: r²SCAN) used 1.9 vCPU-hours.", "A calculation may also rest on runs that weren't added for it."]}}